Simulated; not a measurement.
{"formula": "Cu3Ga3Te4Se2", "space_group": "C2", "property": "self-trapping of a carrier as a small polaron", "of": {"carrier": "electron"}, "method": {"name": "r²SCAN+rVV10 supercell at one k-point, searched from several distortions in PBEsol, with the carrier's self-interaction avoided by taking its energy from an orbital of the distorted, neutral cell and its forces from a run with a twentieth of it", "program": "VASP 6.6.1, with our DFT code for the permittivities", "known_error": "In 34 cases in oxides and halides, of which only three were free holes, it agreed with measurement on whether a carrier traps itself."}, "notes": ["Only a few of the crystal's bonds and sites were distorted, so a trap elsewhere isn't ruled out.", "The values leave out spin–orbit coupling.", "The remaining notes are on the crystal's structure and ground state.", "r²SCAN+rVV10 puts Cu's and Ag's filled d levels too high, so such a compound's gap is typically 0.6 to 1.1 eV too narrow, and can close.", "With spin–orbit coupling a gap in r²SCAN+rVV10 is usually too narrow, so it needn't be nearer the real one than the gap without."], "caution": "The crystal's structure or ground state is in some doubt; see the notes after the results.", "values": {"trapping_energy_eV": 0.0}, "structure": {"cell": {"a": 35.382, "b": 5.875, "c": 5.86, "beta": 99.27}, "sites": [["Cu", "4c", 0.0363, 0, 0.2854], ["Cu", "4c", 0.1253, 0.5145, 0.3844], ["Cu", "4c", 0.2057, 0.5201, 0.9399], ["Ga", "4c", 0.0385, 0.498, 0.7887], ["Ga", "4c", 0.1246, 0.9961, 0.865], ["Ga", "4c", 0.2066, 0.9907, 0.4686], ["Te", "4c", 0.0812, 0.2501, 0.5629], ["Te", "4c", 0.0811, 0.7529, 0.0913], ["Te", "4c", 0.1663, 0.2633, 0.1652], ["Te", "4c", 0.2499, 0.2538, 0.7637], ["Se", "2a", 0, 0.2501, 0], ["Se", "2b", 0, 0.7478, 0.5], ["Se", "4c", 0.1649, 0.7494, 0.6637]], "relaxed_in": "r²SCAN+rVV10", "starting_structure": "a calculated one from the Materials Project"}, "ground_state": {"method": "r²SCAN+rVV10", "program": "our DFT code", "energy_above_hull_meV_per_atom": 17, "magnetic_order": "none"}, "notes_on_the_results": {"notes": ["The supercell has 96 atoms, and its images lie 11.7 Å apart. In that cell, at one mean-value k-point, away from Γ, VASP relaxed five starting distortions with PBEsol, in which none bound the electron, and then the likeliest of them with r²SCAN+rVV10. In r²SCAN+rVV10, at that k-point, the undistorted cell's lowest empty orbital is 37% on Ga, 25% on Te, 19% on Cu and 18% on Se, counting only what lies within spheres about the atoms, which would miss much of it if it is s-like.", "No self-trapped electron was found. From the likeliest starting structure it spread too far to count as localised in both functionals, even when the forces that it exerts on the atoms were artificially increased. So the trapping energy is given as 0. A large polaron, wider than the cell, isn't ruled out.", "A starting distortion around a single atom was calculated for Ga and Cu, and for no other element. A lower state may have been missed, since the starting structures covered two of the three sites of Ga and two of the three sites of Cu.", "The remaining notes are on the crystal's structure and ground state.", "The ground state's band edges weren't searched for again with spin–orbit coupling, so its gap with that may be too wide."]}, "run_times": {"this_property": ["Our DFT code, r²SCAN single point (24 atoms, 20 k-points): 29 s on 4 vCPUs (AMD EPYC 9R45).", "Our DFT code, r²SCAN single point (24 atoms, 80 k-points): 26 s on 16 vCPUs (AMD EPYC).", "Our DFT code, r²SCAN single point with band energies, 2 runs (24 atoms, 42 k-points): 65 s (bands at 5 k-points) and 5.1 min (bands at 62 k-points) on 4 vCPUs (Intel Xeon).", "Our DFT code, r²SCAN DFPT Γ-point phonons, permittivity and Born charges with their ground state (24 atoms, 80 k-points, further k-points of its own for the field's response): 12 min on 16 vCPUs (AMD EPYC).", "pydefect, finite-size charge corrections, 2 runs: 3 s each on 4 vCPUs (Intel Xeon)."]}}